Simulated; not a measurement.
{"formula": "SrAu2O4", "space_group": "I4_1/a", "property": "Bader charges", "method": {"name": "r²SCAN, with Bader's analysis of the density", "program": "our DFT code", "known_error": "In our tests on over 100 crystals, our DFT code's and VASP's mean charges of an element differed by 0.01 e in the median, and by about 0.3 e at most, in perchlorates, where our DFT code's match a calculation with all the electrons."}, "notes": ["A Bader charge is not an oxidation state: in a salt it's usually smaller, and in an alloy it also counts how the atoms share the space.", "Our own script averages the atoms' charges, and gives any maximum of the density on a bond between two like atoms of a non-metal or metalloid to those atoms.", "The values leave out spin–orbit coupling.", "The remaining notes are on the crystal's structure and ground state.", "In our tests on compounds of Rh, Ir, Pd, Pt or Au with oxygen or a halogen, the gap in r²SCAN was typically 30 to 50% narrower than HSE06's, which may itself be too wide.", "With spin–orbit coupling a gap in r²SCAN is usually too narrow, so it needn't be nearer the real one than the gap without."], "structure": {"origin_choice": 2, "cell": {"a": 6.212, "c": 10.189}, "sites": [["Sr", "4a", 0, 0.25, 0.125], ["Au", "8d", 0, 0, 0.5], ["O", "16f", 0.151, 0.4692, 0.3269]], "relaxed_in": "r²SCAN", "starting_structure": "a measured one from the Crystallography Open Database"}, "values": {"mean_charges_e": {"Sr": 1.66, "Au": 1.14, "O": -0.99}, "mean_basin_volumes_Å3": {"Sr": 16.4, "Au": 16.1, "O": 12.4}}, "ground_state": {"method": "r²SCAN", "program": "our DFT code", "energy_above_hull_meV_per_atom": 0, "magnetic_order": "none"}, "run_times": {"this_property": ["Our DFT code, r²SCAN single point with Bader charges (14 atoms, 200 k-points): 8 s on 4 vCPUs (AMD EPYC)."]}}